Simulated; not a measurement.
{"formula": "CsYZnSe3", "space_group": "Cmcm", "property": "each d shell's own U and V, and the gap and moments with them", "method": {"name": "linear response for U and V in r²SCAN, starting from the crystal as relaxed in r²SCAN+rVV10", "program": "dft", "settings": {"element": "Y"}, "run_in": "r²SCAN+U+V", "as_run": ["The DFT code calculated U and V by linear response in r²SCAN, without spin and with no atom moved, and repeated that until they were self-consistent."], "by_quantity": ["band gap: r²SCAN with its own U and V"], "in_general": "U, the repulsion within a d shell, and V, that with the ligands' p shells, come from their occupations' response to shifted levels, self-consistently in r²SCAN, on the ground state's structure and magnetic order. A U belongs to its functional and orbitals, here the 2+ ions'. Gaps missed measured ones by 0.4 eV on average in chlorides, bromides and chalcogenides, and 1 in oxides. MnF₂'s is over 3 eV too narrow. The DFT code calculates the states, their responses and each U and V. Our own scripts take means, gaps and orbitals' shares from its outputs, and the middle of any V that it gives only as a range.", "caveats": ["U and V are calculated, but the orbitals on which they act were chosen here partly for giving gaps nearer to some measured ones, perhaps including this crystal's."]}, "notes": ["The DFT code calculated U and V by linear response in r²SCAN, without spin and with no atom moved, and repeated that until they were self-consistent."], "values": {"mean_U_by_linear_response_in_r²SCAN_in_eV": 2.44, "mean_V_to_the_ligands_by_linear_response_in_r²SCAN_in_eV": 0.33, "band_gap_by_r²SCAN+U+V_in_eV": 2.86, "band_gap_by_r²SCAN+U_with_its_own_U_and_no_V_in_eV": 2.86, "largest_moment_of_an_atom_by_r²SCAN+U+V_in_μB": 0}, "structure": {"cell": {"a": 4.129, "b": 15.784, "c": 10.908}, "sites": [["Cs", "4c", 0, 0.2589, 0.25], ["Y", "4a", 0, 0, 0], ["Zn", "4c", 0, 0.5409, 0.25], ["Se", "4c", 0, 0.946, 0.25], ["Se", "8f", 0, 0.3807, 0.5587]], "relaxed_in": "r²SCAN+rVV10", "starting_structure": "a measured one from the Crystallography Open Database"}, "notes_on_the_results": {"notes": ["U: Y 2.44 eV. V: Y–Se 0.32 to 0.35 eV at 2.86 Å.", "Raising the d levels of one Y atom drives electrons out of its shell at 0.256 per eV with the potential held, and at 0.160 once the other electrons have responded. U is roughly the difference of those two rates' reciprocals.", "Occupations of the natural d orbitals, out of 1: Y, 1.30 electrons, 0.23, 0.21, 0.07 × 3 of each spin.", "Band gap: U and V give 2.86 eV, the same U alone gives 2.86 eV, and plain r²SCAN gives 2.58 eV.", "Within 0.3 eV of the k-mesh's band edges, the valence band is 96% Se p, and the conduction band 12% Y d, 11% Se p and 77% other orbitals. Here d is counted on the 2+ ions' orbitals, and the other orbitals are all the rest, such as s bands and the other cations' empty shells."]}, "run_times": {"this_calculation": ["r²SCAN+U+V self-consistent Hubbard parameters by DFPT with ground states and bands (12 atoms, 6 k-points, 6-point q-mesh): 1.9 min on 16 vCPUs (AMD EPYC)."]}}